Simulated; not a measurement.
{"formula": "V2MoRh", "space_group": "P4/mmm", "property": "magnetocrystalline anisotropy and orbital moments", "method": {"name": "r²SCAN with spin–orbit coupling, in the projected form, by second variation, summed by tetrahedra, without the spins' canting", "program": "dft", "known_error": "On 20 ferromagnetic metals in our tests, given their measured structures and orders, it had the measured easy direction for 16 and the anisotropy constant within a factor of two for 10, but another order can reverse its sign. r²SCAN has no unique form for spins that can tilt. On 60 random magnets with small cells, in the DFT code but with smearing, older PAW data and coarser k-meshes, the spin–orbit part in its multicollinear form, which we trust less, differed from the projected form's by a median of 21%, and had the other sign for 6."}, "notes": ["In the calculated order, spins are opposed in all of the Mo–V pairs at 2.63 Å and in none of the Mo–Mo pairs at 3.03 Å. The real crystal's pattern can be another.", "The anisotropy is for 0 K, and includes the dipolar energy. We haven't tested the orbital moments against measurements."], "caution": "The crystal's structure or ground state is in some doubt; see the notes after the results.", "values": {"anisotropy_constant_MJ_per_m3": -0.38, "anisotropy_energy_meV_per_magnetic_atom": -0.044, "easy_plane_at_right_angles_to": "c", "direction_is_clear_of_the_k_point_error": true, "field_that_turns_it_out_of_the_plane_T": 4.4, "spin_magnetisation_T": 0.22, "orbital_moments_μB": {"spins along c": {"V": -0.002, "Rh": 0.002}, "spins along a": {"V": -0.003, "Rh": 0.001}}}, "structure": {"cell": {"a": 4.287, "c": 3.03}, "sites": [["V", "2e", 0, 0.5, 0.5], ["Mo", "1a", 0, 0, 0], ["Rh", "1c", 0.5, 0.5, 0]], "relaxed_in": "r²SCAN", "starting_structure": "a calculated one from the Alexandria database"}, "ground_state": {"method": "r²SCAN", "program": "dft", "energy_above_hull_meV_per_atom": 47, "magnetic_order": "ferrimagnetic"}, "notes_on_the_results": {"notes": ["Spin–orbit coupling is added to the collinear state by second variation. In r²SCAN the spin moments within atomic spheres are V 0.57, Mo −0.34, Rh 0.22 μB. The magnetic atoms are taken to be those of V and Mo.", "The spins lie in the plane at right angles to c. Along c they cost 0.044 meV per magnetic atom more, so K = −0.379 MJ/m³, to within about 0.033 from the k-points and how they are summed.", "In meV per magnetic atom, the energy along a less that along c is made of −0.042 from spin–orbit coupling in second variation with smearing, −0.003 from removing the smearing and +0.000 from the dipolar fields between the atoms (without a sample's shape). Half the change in each element's spin–orbit energy is V −0.001, Mo +0.011, Rh −0.052. That splits what two elements cause together equally between them, and would add up to the first part if second order were exact.", "Orbital moments are means over a site's atoms, projected on orthogonalised (Löwdin) atomic orbitals, in second variation, and positive where parallel to the atom's spin.", "As a magnet it has no easy axis, and so no magnetic hardness.", "The dipolar part is summed over the spin density of the run without spin–orbit coupling. It leaves out each atom's field on itself, taking an atom to be all the points that lie nearest to it.", "In its projected form, r²SCAN sees the spin density only along the direction that is being tested, so a tilt of the spins away from that direction has no exchange field. Symmetry lets the spins cant when they lie along some of these directions. The projected form leaves out the energy of that canting, which can exceed the whole anisotropy, and reverse its sign.", "The finest k-mesh has 5,488 points. The directions' energies are summed on it by tetrahedra, which have no smearing but converge more slowly with the k-mesh. The density, the spin and orbital moments and the elements' shares have a Gaussian smearing of 0.1 eV. The PAW data and the cutoff, of 495 eV, are the defaults of the DFT code.", "The remaining notes are on the crystal's structure and ground state.", "DFT often gives a metal weak moments that the real one lacks, so this one's may not be real."]}, "run_times": {"this_property": ["r²SCAN single point (4 atoms, 686 k-points, spin-polarised): 11 s on 4 vCPUs (Intel Xeon).", "NumPy and SciPy, dipolar sum over the spin density: 1 s on 4 vCPUs (Intel Xeon).", "r²SCAN single point with force-theorem magnetic anisotropy, continued from the converged state (4 atoms, 686 k-points, 5,488-point k-mesh for the non-self-consistent bands, spin-polarised): 70 s on 4 vCPUs (Intel Xeon).", "Together these used 5.5 vCPU-minutes."]}}